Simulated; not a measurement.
{"formula": "Pu(BH4)2", "space_group": "R-3m", "property": "lattice thermal conductivity", "of": {"temperature_K": 600}, "method": {"name": "the phonons' Boltzmann equation with three-phonon, four-phonon and isotope scattering but none by electrons or spins, and wave-like tunnelling between branches, on forces from r²SCAN", "program": "The DFT code, phono3py 4.13 and FourPhonon 1.3, with our own scripts for the force constants", "known_error": "In our tests near 300 K, some in PBEsol, crystals that were too anharmonic for this method or had imaginary modes came out at 0.3 to 4 times the measured value."}, "notes": ["The crystal is taken as perfectly ordered, and any mixing of its elements on one kind of site, as in a solid solution, would usually lower the conductivity, and greatly if their masses differ widely.", "An element's sites are numbered in the order in which the structure lists them.", "The supercells' electrons are smeared by 0.2 eV, which weakens any anomaly that comes from the Fermi surface.", "Pu is taken as one isotope, and the defects that radioactive decay leaves in a real crystal, which lower its conductivity, are left out.", "Wavevectors q are in the reciprocal axes of the conventional cell.", "The vibrations are calculated without spin–orbit coupling, which can shift them with such heavy atoms.", "We haven't tested the vibrations of any compound of Np, Pu, Am or Cm against measurement.", "The remaining notes are on the crystal's structure and ground state.", "A partly filled 5f shell has several states in r²SCAN, and a calculation can end in one that is up to 0.1 eV per atom above the lowest, with another gap and another ranking of the magnetic orders. In our tests, r²SCAN's volumes for metals with moments on plutonium ran from 6% too small to 10% too large.", "The ground state's moments on plutonium are the spins alone, without the orbital moments that spin–orbit coupling brings. The real moments on plutonium, and their order, may be quite different, and in many such metals they vanish.", "DFT can miss strong correlation in the 5f bands of plutonium, so the real states at the Fermi level may be quite different.", "r²SCAN can give a metal moments that are too large, or that the real one lacks, and can choose the wrong order."], "caution": "Some of these results are doubtful; see the notes after them.", "values": {"conductivity_W_per_m_K": null}, "structure": {"cell": {"a": 4.56, "c": 15.386}, "sites": [["Pu", "3a", 0, 0, 0], ["B", "6c", 0, 0, 0.2344], ["H", "6c", 0, 0, 0.1562], ["H", "18h", 0.1481, 0.8519, 0.2597]], "relaxed_in": "r²SCAN", "starting_structure": "a calculated one from the Alexandria database"}, "ground_state": {"method": "r²SCAN", "program": "dft", "energy_above_hull_meV_per_atom": 48, "magnetic_order": "ferromagnetic", "kind_of_order_is_decided_in_this_method": false}, "notes_on_the_results": {"notes": ["The conductivity isn't settled, since at 600 K the calculated widths of its phonons are on average 34.0% of their frequencies, counting none as over 100%, and we trust this perturbation theory only up to 8%. Without four-phonon scattering, whose calculated rates are unsure once they are so high, the mean width would be 9.9%. The fitted force constants give no imaginary phonon.", "The solution itself came to 1.73 W/(m K), as a mean over directions. That and the figures below may be far off, and count as no values. In our tests, crystals that were too anharmonic mostly came out at 0.4 to 0.9 times their measured conductivities, but CuI at 4 times. The force constants were fitted to the forces in 92 randomly displaced supercells, without the long-range forces of Born charges, which need a gap.", "By direction, the solution came to 1.56 W/(m K) in the plane of a and b, and 2.07 along c.", "The forces are those of the ferromagnetic state that was calculated, at 0 K. Heat that the spins carry is left out, and so is their scattering of phonons. That scattering would lower the lattice's part, above all where the spins are disordered. In r²SCAN the crystal has no gap, or one of under 0.1 eV. Heat that electrons carry, which is most of a good metal's, is left out, and so is their scattering of phonons. In our test, InAs, InSb and black phosphorus, whose calculated gaps are under 0.1 eV, came within 13% of their measured conductivities. Cu, TiC and θ-TaN came within 15% of the lattice's part in published calculations that have that scattering, but W was 4 times as high. Al was about 2 to 3.5 times as high as published even without it. TiN, HfN, TaC and NbC, which were checked for their high values, were 4 to 9 times as high as published lattice parts.", "The heat capacity is 3.10 MJ/(m³ K). In displacements as large as classical thermal motion's, the cubic forces are 29% of the harmonic ones. The strongest bonds set that figure, which says little of a loosely held atom. Over all the modes, most of which carry little heat, the phonons' widths are on average 34.0% of their frequencies, and would be 9.9% without four-phonon scattering. Four-phonon collisions make 19% of the scattering of those that carry the heat.", "Half of the heat is carried by phonons below 38 cm⁻¹, and nine tenths below 70, in a spectrum that reaches 2544 and whose widest gap runs from 1236 to 2265. Half is carried by free paths of over 10 nm, in modes that hold 0.56% of the heat capacity. Half is carried by phonons that are faster than 1.7 km/s, and half by those that live longer than 6.1 ps. These medians follow whichever modes still carry the heat, so more scattering can raise them.", "By frequency, in steps of 25 cm⁻¹ from zero, the shares of the heat are 20, 53, 18, 0, 0, 0, 1, 2, 2 and 2%, with 3% above 250. By branch, counted from the lowest at each wavevector, the first 6 carry 29, 25, 37, 1, 4 and 1%, and the other 27 together 3%.", "These are the 8 modes with the largest shares of the heat on this mesh of 729 wavevectors, each with its number of equivalent wavevectors, its frequency, speed and lifetime, and their joint share: branch 3 at q = (1/9, 0, 0), ×6, 29 cm⁻¹, 2.6 km/s, 10 ps, 7.0%; branch 1 at q = (1/9, 0, 0), ×6, 17 cm⁻¹, 1.7 km/s, 18 ps, 5.2%; branch 3 at q = (0, 0, 1/3), ×2, 29 cm⁻¹, 3.8 km/s, 12 ps, 4.6%; branch 3 at q = (0, 1/9, 1/3), ×6, 39 cm⁻¹, 2.7 km/s, 7.5 ps, 4.5%; branch 1 at q = (1/9, 0, 1/3), ×6, 23 cm⁻¹, 1.7 km/s, 18 ps, 4.2%; branch 2 at q = (1/9, 0, 0), ×6, 21 cm⁻¹, 2.1 km/s, 8.9 ps, 4.0%; branch 3 at q = (1/9, 0, 1/3), ×6, 39 cm⁻¹, 2.7 km/s, 6.2 ps, 3.8%; branch 2 at q = (0, 1/9, 1/3), ×6, 26 cm⁻¹, 2.0 km/s, 8.5 ps, 2.8%. The modes nearest Γ also stand for the longer waves that the mesh misses, so their shares, and those of the lowest frequencies, depend on the mesh. The four-phonon rates are sampled at random, so the lifetime and share of a mode that is scattered mostly that way can be far off.", "It would be 12% higher without four-phonon scattering, the same with one isotope of each element, and 1% lower by relaxation times, which treat every collision as resisting the flow. Tunnelling between modes gives 60% of it, or 1.0 W/(m K), which is left out of the shares of the heat above. Our own correction for the longest sound waves, which phono3py's mesh samples poorly, gives 7% of the conductivity. In grains of 100 nm, whose walls scatter every phonon, it is 1.63 W/(m K), or 94% as much. That includes 1.0 W/(m K) of tunnelling, which was calculated again with the walls' scattering added to the modes' widths. Of the heat in those grains, tunnelling aside, half is carried below 39 cm⁻¹ and nine tenths below 170, and the lowest three branches carry 90%. With tunnelling, the conductivity within such a grain is 1.48 W/(m K) along a, 1.48 along b and 1.93 along c. Tunnelling isn't calculated again for the mean values without four-phonon scattering and with one isotope of each element, but is held at 1.0 W/(m K).", "By the fitted force constants, the lowest optical mode at Γ is 154 cm⁻¹, moving the atoms mostly perpendicular to c, with 65% of its kinetic energy on B, 25% on H (14% on H2 and 11% on H1) and 11% on Pu; and the lowest mode of the waves that double the cell, at q = (0, 0, 3/2), is 40 cm⁻¹, moving the atoms mostly perpendicular to c, with 98% of its kinetic energy on Pu. A mode can be low because its atoms are heavy, so these shares needn't show which atom is held most loosely.", "At 600 K its phonons are strongly damped. Heat then also shifts their frequencies, which is left out, and can change the value by a third or more. The widths and the four-phonon share may be too high, and the conductivity too low, since the crystal has stiff bonds, with phonons up to 2544 cm⁻¹, and where such bonds swing, as in a molecular ion, this method can overstate four-phonon scattering. Hydrogen's zero-point motion is large, and its effect on the force constants is left out. In our test, r²SCAN gave LiH 1.5 times its measured conductivity, and NaH 3 times a pressed pellet's.", "A separate calculation of its harmonic spectrum, by frozen waves, found no imaginary mode at its own wavevectors.", "The remaining notes are on the crystal's structure and ground state.", "The magnetic order is undecided, since the lowest states are too close to rank with confidence.", "The gap depends on the order: in r²SCAN and on the same k-points, another state, with opposed spins and no net moment, has a gap of 0.31 eV.", "The ground state's bands, in r²SCAN, touch or overlap only slightly, and that functional can close a real gap.", "Spin–orbit coupling takes the ground state's density of states at the Fermi level from 0.02 to 0.12 per eV per atom."]}, "run_times": {"this_property": ["Drawing of randomly displaced supercells: 1 s on 4 vCPUs (Intel Xeon).", "r²SCAN single point, 96 runs (spin-polarised): from 33 s (33 atoms, 72 k-points) to 13 min (55 atoms, 60 k-points) on 16 vCPUs, summing to 5.3 h.", "phono3py and FourPhonon, phonon Boltzmann transport with three-phonon scattering and randomly sampled four-phonon processes, after a fit of force constants to given forces (11 atoms, 729 three-phonon q-points): 2.5 min on 16 vCPUs (AMD EPYC).", "Together these used 86 vCPU-hours."]}}